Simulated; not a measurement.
{"formula": "YAsO4", "space_group": "I4_1/amd", "property": "relaxed structure and formation energy", "method": {"name": "r²SCAN", "program": "dft", "known_error": "On oxides and halides in our tests, it missed measured formation enthalpies by 0.07 eV per atom and volumes by 1% on average. Its competing phases and elements may have used any of our builds. Put on one zero, their energies agreed within 0.13 meV per atom in nine of ten, but about one magnetic run in fifty ended in another state."}, "notes": ["A learned potential took the relaxation's first steps, and DFT finished it. No distortion of lower symmetry was looked for, except any that an order of spins or orbitals brings, so the crystal may be unstable against one.", "The hull is built from a list of measured and predicted phases of these elements, in the same method. Most of those were relaxed by a learned potential and then loosely by DFT, which in a few left the potential's cell as it was.", "In our tests the cohesive energies of 22 transition metals missed by 0.4 eV per atom on average, and a compound carries its elements' errors in proportion.", "The formation energy is relative to hcp Y (ferromagnetic in r²SCAN, unlike the real metal; the moments lower that metal by about 40 meV per Y atom), black As (not its usual form) and O₂ molecules.", "The gap in r²SCAN is typically 20 to 30% too narrow, by our tests."], "values": {"formation_energy_eV_per_atom": -2.621, "energy_above_hull_meV_per_atom": 0, "cohesive_energy_eV_per_atom": 5.68, "band_gap_eV": 4.87, "gap_is_direct": true, "least_direct_gap_eV": 4.87, "density_g_per_cm3": 4.81, "volume_Å3_per_atom": 13.1, "magnetic_order": "none", "dimensions_of_bonding": 3, "is_polar": false, "nearest_neighbours_Å": {"As–O": 1.69, "Y–O": 2.3}, "neighbours": {"Y": "8 O (4 at 2.30 and 4 at 2.42 Å)", "As": "4 O at 1.69 Å [AsO₄ tetrahedron, angles 99 to 115°]", "O": "1 As at 1.69 Å and 2 Y at 2.30 and 2.42 Å"}, "shortest_distances_of_other_pairs_Å": {"Y–Y": 3.87}, "lowest_mixture_of_other_formulas": [{"formula": "YAs3O9", "space_group": "Cc", "share_of_atoms": 0.542, "formation_energy_eV_per_atom": -1.815, "structure_is_by_analogy": true}, {"formula": "Y3AsO7", "space_group": "Cmcm", "share_of_atoms": 0.458, "formation_energy_eV_per_atom": -3.157, "structure_is_by_analogy": true}], "energy_above_that_mixture_meV_per_atom": -191}, "measured": ["The measured bulk modulus is 142 GPa, at room temperature, by x-ray diffraction under pressure, on a powder of a natural crystal (Errandonea et al., arXiv:1201.5249, 2012).", "The measured slope of the bulk modulus with pressure is 4.1 ± 0.7, at room temperature, by x-ray diffraction under pressure, on a powder of a natural crystal (Errandonea et al., arXiv:1201.5249, 2012).", "The measured pressure of the first change of structure is 8 GPa, to the scheelite type, at room temperature, by x-ray diffraction under pressure, on a powder of a natural crystal (Errandonea et al., arXiv:1201.5249, 2012).", "The measured highest Raman-active phonon that isn't an LO mode is 888 cm⁻¹, by Raman scattering, on a powder (quoted by Errandonea et al., arXiv:1201.5249, 2012).", "Measured: density 4.87 g/cm³ (chernovite).", "Measured: density 4.866 g/cm³ (chernovite, single crystal, calculated from X-ray cell).", "Measured: volume 12.40 Å³/atom (diffraction)."], "structure": {"origin_choice": 2, "cell": {"a": 7.067, "c": 6.297}, "sites": [["Y", "4a", 0, 0.75, 0.125], ["As", "4b", 0, 0.25, 0.375], ["O", "16h", 0, 0.0686, 0.2008]], "relaxed_in": "r²SCAN", "before_relaxation": {"source": "a calculated one from the Materials Project", "space_group": "I4_1/amd", "origin_choice": 2, "cell": {"a": 7.068, "c": 6.311}, "sites": [["Y", "4a", 0, 0.75, 0.125], ["As", "4b", 0, 0.25, 0.375], ["O", "16h", 0, 0.0682, 0.2]]}}, "notes_on_the_results": {"notes": ["Through its 8 O, Y shares edges with 4 Y and 2 As, and corners with 4 As. Through its 4 O, As shares edges with 2 Y, and corners with 4 Y.", "Another structure of this formula, one built by analogy with a form of NdAsO₄, in space group I4_1/a, lies 7 meV per atom above the crystal.", "The relaxed crystal is itself among the listed phases, one from the Materials Project, and the Materials Project or the COD lists a sample in its space group.", "No moments survive from a start with parallel spins.", "The band gap is direct, at Γ."]}, "run_times": {"relaxation_and_ground_state": ["r²SCAN single point, 2 runs (12 atoms): 6 s (256 k-points) and 8 s (4×4×4 k-mesh, spin-polarised) on 4 vCPUs (Intel Xeon).", "r²SCAN relaxation (12 atoms, 4×4×4 k-mesh, 4 steps): 5 s on 4 vCPUs (Intel Xeon 6975P-C).", "r²SCAN single point with band energies, 3 runs (12 atoms, 4×4×4 k-mesh): from 4 s (bands at 10 k-points) to 12 s (bands at 60 k-points) on 4 vCPUs, summing to 22 s.", "Together these used 2.7 vCPU-minutes."]}}